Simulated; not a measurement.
{"formula": "FeO", "space_group": "P2_1/m", "property": "relaxed structure and ground state", "method": {"name": "rVV10", "program": "VASP 6.6.1", "in_general": "The crystal is relaxed with density functional theory in VASP, a plane-wave PAW code, using rVV10, a nonlocal van der Waals functional, with spin. DFT starts from a learned potential's guess (PET-MAD or PET-OMat) where that lies near the starting structure, and from the starting structure too where the guess goes far. A few collinear magnetic orders are tried wherever a moment survives, and the relaxation keeps the starting symmetry unless such an order lowers it. All this is at 0 K, for perfectly ordered crystals, without zero-point energy, spin–orbit coupling or a Hubbard U. VASP gives the energies, forces and stresses, and our own optimiser moves the atoms and the cell, with the stress corrected for the finite cutoff.", "caveats": ["This functional's exchange is a GGA's, which makes a magnetic insulator's gap far too narrow, or closes it. In our test rev-vdW-DF2 gave NiCl₂ 1.0 eV, where HSE06 gave 4.2.", "The ground state's runs didn't search the filling of the open d or f shell, so a state of lower energy, perhaps with a gap, may have been missed.", "Real wüstite lacks some of its Fe. This is ideal FeO, starting from the slightly rhombohedral cell that was measured at 10 K."]}, "notes": ["This functional's exchange is a GGA's, which makes a magnetic insulator's gap far too narrow, or closes it. In our test rev-vdW-DF2 gave NiCl₂ 1.0 eV, where HSE06 gave 4.2."], "caution": "Some of these results are doubtful; see the notes after them.", "structure": {"cell": {"a": 3.046, "b": 2.952, "c": 4.423, "beta": 96.75}, "sites": [["Fe", "2e", 0.1972, 0.25, 0.2162], ["O", "2e", 0.2869, 0.25, 0.7255]], "relaxed_in": "rVV10", "starting_structure": "a measured one from the Crystallography Open Database", "before_relaxation": {"space_group": "R-3m", "cell": {"a": 3.037, "c": 7.553}, "sites": [["Fe", "3a", 0, 0, 0], ["O", "3b", 0, 0, 0.5]]}}, "values": {"volume_Å3_per_atom": 9.87, "density_g_per_cm3": 6.04, "formation_energy_eV_per_atom": -1.012, "band_gap_eV": 0.0, "magnetic_order": "antiferromagnetic", "net_spin_moment_μB_per_formula_unit": 0.0, "largest_atomic_spin_moment_μB": 3.26}, "measured": ["The calculation began from the structure of COD 9002669 (Fjellvåg et al., American Mineralogist 87, 347, 2002)."], "notes_on_the_results": {"notes": ["Relaxed FeO: space group P2_1/m, 4 atoms in the primitive cell, 9.87 Å³ per atom, 6.04 g/cm³", "The crystal began in space group R-3m with 2 atoms in the primitive cell, and lost some of that symmetry.", "Neighbours: Fe has 6 O at 2.12 to 2.24 Å and 2 Fe at 2.60 Å [FeO₆ octahedron, angles 83 to 107°]. O has 6 Fe at 2.12 to 2.24 Å.", "DFT ends in this structure both from the starting structure and from a learned potential's guess.", "Formation energy: −1.012 eV per atom, from ferromagnetic bcc Fe (space group Im-3m) and O₂ molecules.", "Magnetism: antiferromagnetic, with no net moment. Spins are parallel out to 3.17 Å, and opposed in all of the Fe–Fe pairs at 3.26 Å and in all at 3.29 Å. The spins form (001) layers 1.9 to 2.5 Å apart, two up and two down. The pairs that O bridges at over 140° are Fe–O–Fe at 4.24 Å (166°), all parallel; and Fe–O–Fe at 4.42 Å (166°), all opposed. The moments within atomic spheres, whose radii are about 0.4 of each atom's shortest bond and so grow with it, are Fe ±3.26, O ±0.20 μB.", "This is the lowest state found from 13 collinear starts. On one structure from earlier in the search, far from the final one, rougher runs with fewer k-points give the states these energies in meV per Fe, by the share of Fe–Fe pairs that are opposed: none at 2.94 Å, all at 3.14 Å and all at 4.30 Å, −81; none at 2.94 Å, half at 3.14 Å and half at 4.30 Å, −58; parallel, 0; this order (1/3 at 2.94 Å, 1/3 at 3.14 Å and 1/3 at 4.30 Å), +6.1. With each relaxed and with the full k-points, this state lies 59 meV per Fe below parallel spins. The order that is lowest in the list ends 34 meV per Fe above this one. It seems to lack the change of structure that this one has. So that difference may be no coupling of the spins, and the pattern of the opposed spins is in doubt. The list leaves out further states, from +18.4 up.", "This order ends lower than in the list, after a relaxation that strains the crystal by up to 3.6% and shifts atoms by up to 0.21 Å.", "Parallel spins gain 29 meV per Fe by a distortion that changes the crystal's symmetry, to which an opposed order led, and the comparison allows for that.", "Band gap (rVV10): none, so it is a metal. The density of states at the Fermi level, averaged over about 0.1 eV, is 0.49 per eV per atom."], "on_the_method": {"caveats": ["The order that is lowest in the list ends 34 meV per Fe above this one. It seems to lack the change of structure that this one has. So that difference may be no coupling of the spins, and the pattern of the opposed spins is in doubt."]}}, "run_times": {"this_calculation": ["VASP, rVV10 single point, 23 runs: from 12 s (2 atoms, 9×9×9 k-mesh, light settings) to 4.3 min (8 atoms, 616 k-points, spin-polarised) on 16 vCPUs, summing to 25 min.", "The learned potential PET-OMat, finite-difference Hessian to precondition DFT's relaxation, 13 runs: from 6 s (2 atoms) to 10 s (8 atoms) on 4 vCPUs, summing to 1.8 min.", "VASP, rVV10 relaxation, 13 runs (spin-polarised): from 93 s (2 atoms, 10×10×10 k-mesh, 3 steps) to 39 min (8 atoms, 240 k-points, 14 steps) on 16 vCPUs (AMD EPYC), summing to 2.2 h.", "VASP, rVV10 single point with band energies (8 atoms, 616 k-points, bands at 415 k-points, spin-polarised): 6.9 min on 16 vCPUs (AMD EPYC).", "Together these used 44 vCPU-hours."]}}